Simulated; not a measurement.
{"formula": "AgScO2", "space_group": "R-3m", "property": "electric field gradients and quadrupole couplings", "method": {"name": "r²SCAN", "program": "dft", "known_error": "In our tests on 74 crystals, 83 quadrupole couplings of various elements lay typically 10% from the measured ones, and within 25% four times in five, though small ones can be far off."}, "notes": ["The gradients are for atoms at rest. Vzz is the tensor's principal value of largest size. A coupling is the size of eQVzz/h, for the isotope's tabulated quadrupole moment Q (Stone, IAEA, INDC(NDS)-0833, 2021).", "The remaining notes are on the crystal's structure and ground state.", "r²SCAN puts Cu's and Ag's filled d levels too high, so such a compound's gap is typically 0.8 to 1.5 eV too narrow, and can close."], "structure": {"cell": {"a": 3.204, "c": 18.604}, "sites": [["Ag", "3a", 0, 0, 0], ["Sc", "3b", 0, 0, 0.5], ["O", "6c", 0, 0, 0.1116]], "relaxed_in": "r²SCAN", "starting_structure": "a calculated one from the Materials Project"}, "values": {"sites": {"Ag": {"Vzz_1e21_V_per_m2": -19.3, "asymmetry": 0.0}, "Sc": {"Vzz_1e21_V_per_m2": 3.73, "asymmetry": 0.0, "Vzz_axis": "along c", "isotope": "45Sc", "quadrupole_coupling_size_MHz": 19.9, "highest_NQR_line_MHz": 4.26}, "O": {"Vzz_1e21_V_per_m2": 5.55, "asymmetry": 0.0, "isotope": "17O", "quadrupole_coupling_size_MHz": 3.43, "highest_NQR_line_MHz": 1.03}}}, "ground_state": {"method": "r²SCAN", "program": "dft", "energy_above_hull_meV_per_atom": 0, "magnetic_order": "none"}, "run_times": {"this_property": ["r²SCAN single point with electric field gradients (4 atoms, 722 k-points): 5 s on 4 vCPUs (Intel Xeon)."]}}